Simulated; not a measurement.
{"formula": "MgCd7O8", "space_group": "P3m1", "property": "point defect", "of": {"defect": "Cd on Mg's site"}, "method": {"name": "HSE06 supercell at one k-point, with the atoms held where r²SCAN left them after a search in PBEsol, and corrected for its size", "program": "VASP 6.6.1, with our DFT code for the band gap and the permittivities, and pydefect 0.10.1 for the correction"}, "notes": ["Charges from +2 to −2 were calculated, in a supercell of 96 atoms whose images lie 11.2 Å apart. There, at one mean-value k-point, away from Γ, VASP relaxed 17 defect structures with PBEsol, and then, with r²SCAN, the best at each charge that the defect held. A relaxation stops, often at its first step in the second functional, once it is predicted to gain under 4 meV more in the first or 8 meV in the second, and that gain is counted. One that runs out of steps may have up to 50 meV left. The size correction (after Kumagai and Oba) uses a static permittivity of 9.7 to 11.0 by axis, from our DFT code's perturbation theory with r²SCAN. That functional gives this crystal a direct gap of only 0.51 eV, so the permittivity is a rough one, from a coarse k-mesh that avoids the points of high symmetry.", "VASP then ran HSE06 on one of the defect's structures and on the perfect cell, with the atoms held. Those are the states that were stable in r²SCAN or might become so, and the hybrid hasn't tested any other charge. The valence-band top is the perfect cell's highest level, moved by r²SCAN's step from its k-point to the true top, and the gap of 1.5 eV is HSE06's by our DFT code.", "An electron that might trap itself beside it wasn't sought. Only the nearest neighbours are listed, so longer bonds may be left out.", "The remaining notes are on the crystal's structure and ground state.", "The gap of an oxide of Zn, Cd, In or tetravalent Sn in r²SCAN is often half the real one."], "structure": {"cell": {"a": 7.184, "c": 5.597}, "sites": [["Mg", "1a", 0, 0, 0], ["Cd", "1b", "1/3", "2/3", 0.4919], ["Cd", "3d", 0.5026, 0.4974, 0.9916], ["Cd", "3d", 0.8376, 0.1624, 0.498], ["O", "1a", 0, 0, 0.3512], ["O", "1b", "1/3", "2/3", 0.8873], ["O", "3d", 0.5019, 0.4981, 0.3877], ["O", "3d", 0.8464, 0.1536, 0.8947]], "relaxed_in": "r²SCAN", "starting_structure": "a calculated one, made by putting other elements into a structure from the Materials Project or the Crystallography Open Database and relaxing it with the learned potential PET-OMat"}, "values": {"host_band_gap_eV": 1.46, "stable_charges": [0], "transition_levels": []}, "ground_state": {"method": "r²SCAN", "program": "our DFT code", "energy_above_hull_meV_per_atom": 89, "magnetic_order": "none"}, "notes_on_the_results": {"notes": ["The defect is neutral at every Fermi level, with no level found in the gap. No positive state was found to be stable in the gap. No negative state was found to be stable in the gap.", "Counting from the valence-band top, the study from r²SCAN's energies, in the same gap, has no level in the gap.", "At a charge of 0, it has 4 O at 2.20 Å, where Mg had 4 O at 1.97 to 2.00 Å."], "on_the_method": {"known_error": "This sort of defect wasn't checked systematically, but donors' levels deeper than 0.1 eV were 0.3 eV from measured ones on average, and anion vacancies' 0.5 eV."}}, "run_times": {"this_property": ["Our DFT code, r²SCAN single point (16 atoms, 48 k-points): 10 s on 4 vCPUs (Intel Xeon).", "Our DFT code, HSE06 single point (16 atoms, 80 k-points): 66 s on 16 vCPUs (AMD EPYC).", "Our DFT code, r²SCAN single point with band energies (16 atoms, 96 k-points, bands at 4 k-points): 20 s on 4 vCPUs (AMD EPYC).", "Our DFT code, r²SCAN DFPT permittivity and Born charges with their ground state (16 atoms, 36 k-points): 3.5 min on 16 vCPUs (AMD EPYC).", "Our DFT code, r²SCAN DFPT Γ-point phonons with their ground state (16 atoms, 36 k-points): 27 min on 16 vCPUs (AMD EPYC).", "pydefect, finite-size charge corrections, 15 runs: 2 to 3 s each on 4 vCPUs (AMD EPYC), summing to 40 s.", "Its runs, timed or not, include those on the perfect crystal, and the semilocal search for the defect's structures."]}}